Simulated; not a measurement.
{"formula": "Hf2ON2", "space_group": "P1", "property": "spin–orbit splittings at the band edges", "method": {"name": "r²SCAN with spin–orbit coupling", "program": "dft", "known_error": "In our tests on 11 semiconductors with no atom heavier than tellurium, r²SCAN's split-off energies were typically 5% under the measured ones (in Carrier and Wei, arXiv:cond-mat/0403409), while its gaps are usually too narrow, and its spin splittings have had only one test against measurement (Sakano et al., arXiv:1205.3005)."}, "notes": ["The bands, and so the gap, were made self-consistent with spin–orbit coupling, with no atom moved.", "Coordinates of k are in the reciprocal axes of the conventional cell.", "The remaining notes are on the crystal's structure and ground state.", "The gap in r²SCAN is typically 20 to 30% too narrow, by our tests."], "structure": {"cell": {"a": 8.673, "b": 8.708, "c": 8.71, "alpha": 109.6, "beta": 109.46, "gamma": 109.2}, "sites": [["Hf", "1a", 0, 0, 0], ["Hf", "1a", 0.0068, 0.5043, 0.5027], ["Hf", "1a", 0.0368, 0.2858, 0.8139], ["Hf", "1a", 0.2152, 0.2423, 0.5359], ["Hf", "1a", 0.2419, 0.0329, 0.784], ["Hf", "1a", 0.2598, 0.5446, 0.2826], ["Hf", "1a", 0.2914, 0.8208, 0.0361], ["Hf", "1a", 0.4685, 0.7854, 0.7488], ["Hf", "1a", 0.4956, 0.5599, 0.0694], ["Hf", "1a", 0.5054, 0.0646, 0.5667], ["Hf", "1a", 0.5303, 0.2754, 0.3072], ["Hf", "1a", 0.7154, 0.7513, 0.544], ["Hf", "1a", 0.7503, 0.5306, 0.7938], ["Hf", "1a", 0.7612, 0.0525, 0.2943], ["Hf", "1a", 0.792, 0.3327, 0.0437], ["Hf", "1a", 0.9706, 0.7905, 0.2568], ["O", "1a", 0.017, 0.2624, 0.0614], ["O", "1a", 0.0248, 0.759, 0.0216], ["O", "1a", 0.2694, 0.4986, 0.5251], ["O", "1a", 0.4833, 0.3176, 0.5495], ["O", "1a", 0.5286, 0.7973, 0.0167], ["O", "1a", 0.5308, 0.0656, 0.8378], ["O", "1a", 0.7667, 0.8102, 0.3333], ["O", "1a", 0.8009, 0.5447, 0.5623], ["N", "1a", 0.0288, 0.5795, 0.2989], ["N", "1a", 0.211, 0.7597, 0.7527], ["N", "1a", 0.225, 0.992, 0.5149], ["N", "1a", 0.2389, 0.5711, 0.0483], ["N", "1a", 0.2805, 0.0772, 0.0582], ["N", "1a", 0.3028, 0.3075, 0.8218], ["N", "1a", 0.4852, 0.4928, 0.277], ["N", "1a", 0.4897, 0.8061, 0.5176], ["N", "1a", 0.5157, 0.0233, 0.3219], ["N", "1a", 0.7118, 0.5303, 0.0165], ["N", "1a", 0.7169, 0.7677, 0.7979], ["N", "1a", 0.7355, 0.2599, 0.2355], ["N", "1a", 0.7836, 0.2949, 0.7759], ["N", "1a", 0.9761, 0.0003, 0.7353], ["N", "1a", 0.9841, 0.2773, 0.5577], ["N", "1a", 0.99, 0.0439, 0.2493]], "relaxed_in": "r²SCAN", "starting_structure": "a calculated one from the Materials Project"}, "values": {"r²SCAN_gap_without_the_coupling_eV": 2.39, "r²SCAN_gap_with_the_coupling_eV": 2.38, "valence_top_at": "near k = (0.48, 0.48, −0.5)", "conduction_bottom_at": "Γ", "valence_spin_splitting_meV": 8, "valence_spin_splitting_coefficient_α_eV_Å": 0.13, "conduction_spin_splitting_meV": 0, "conduction_spin_splitting_coefficient_α_eV_Å": "under 0.05"}, "ground_state": {"method": "r²SCAN", "program": "dft", "energy_above_hull_meV_per_atom": 2, "magnetic_order": "none"}, "notes_on_the_results": {"notes": ["Without the coupling, neither edge is a threefold level that lies clear of the other bands, so no split-off energy is given.", "Spins at the valence edge: the band's two branches lie 8.0 meV apart. The edge lies 0.032 Å⁻¹ from the zone-boundary point k = (0.5, 0.5, −0.5), where time reversal makes them meet, and 2.0 meV higher than the band there. Near that point they part by 2αk, with a linear coefficient α of 0.13 eV Å roughly along [3 2 2], under 0.05 roughly along [0 2 −3], and next to nothing at right angles to both. The spins mix Rashba's pattern with a radial one. Their component along any one axis makes up at most 88% of their squared length, with each direction of k weighted by its splitting squared. Rashba's pattern makes up 44% of the spins' squared length, with the same weights.", "Spins at the conduction edge: the band's two branches lie within 1 meV of each other. Near Γ they have no splitting that is linear in k, or one with a coefficient under 0.05 eV Å. The fit gives about 0.049, which is too small to be resolved here."]}, "run_times": {"this_property": ["r²SCAN+SOC single point with band energies (40 atoms, 3×3×3 k-mesh, with a search for the band edges over many further k-points): 7.6 min on 16 vCPUs (AMD EPYC)."]}}